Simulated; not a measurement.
{"formula": "Sc4GeS2", "space_group": "Cmcm", "property": "dilute substitutional solute", "of": {"solute": "Rh"}, "method": {"name": "r²SCAN supercell, relaxed in a fixed cell and corrected for its strain", "program": "dft", "known_error": "In pure non-magnetic metals, plain r²SCAN missed 22 measured heats of solution by 0.13 eV on average and up to 0.5, 32 changes of volume by 0.6 Å³ and up to 3.8, with transition metals' the worst, and 18 bindings with a vacancy by 0.07 eV and up to 0.2, and all three heats at saturation were 0.3 to 0.7 eV too high; no compound was checked."}, "notes": ["One atom of Rh took the place of one of Ge or S or Sc in a supercell of 70 atoms that repeats every 11.1 Å, and the atoms were relaxed in the fixed cell. Each of five unlike sites was calculated.", "An element's sites are numbered in the order in which the structure lists them."], "values": {"replaces": "Ge", "heat_of_solution_from_its_element_eV": -1.86, "chemical_potential_of_the_replaced_atom_for_that_heat_from_its_element_eV": -2.45, "heat_of_solution_at_saturation_eV": 0.44, "change_of_volume_Å3_per_solute_atom": -0.3}, "structure": {"cell": {"a": 3.733, "b": 11.962, "c": 12.177}, "sites": [["Sc", "4a", 0, 0, 0], ["Sc", "4c", 0, 0.4458, 0.25], ["Sc", "8f", 0, 0.2715, 0.6231], ["Ge", "4c", 0, 0.1085, 0.25], ["S", "8f", 0, 0.3647, 0.0605]], "relaxed_in": "r²SCAN", "starting_structure": "a calculated one from the Alexandria database"}, "ground_state": {"method": "r²SCAN", "program": "dft", "energy_above_hull_meV_per_atom": 27, "magnetic_order": "none"}, "notes_on_the_results": {"notes": ["Its heat of solution on Ge is −1.86 eV, counted from fcc Rh (space group Fm-3m), so dissolving it gives off heat. By these energies the host lies above a mixture of other phases, and so can't grow in equilibrium. The conditions that those would set stand in for its growth, with a chemical potential, counted from the element at 0 K, of −2.45 eV for Ge. The heat would be −0.79 eV on S, 1.37 eV on Sc2, 1.66 eV on Sc1 and 1.72 eV on Sc3. At saturation the heat on Ge is 0.44 eV, with chemical potentials, counted from the elements at 0 K, of −2.30 eV for Rh and −2.45 eV for Ge, in equilibrium with elemental Sc, solid Sc₅Ge₃ from the Materials Project and solid Sc₅₇Rh₁₃ from the Materials Project. The higher the heat at saturation, the less dissolves. The host lies 27 meV per atom above its competing phases of other formulas, and is taken as level with them for the chemical potentials, which is a convention: setting them by the host and some of those phases could move a heat by many times that much.", "With the Rh on Ge, relaxing moves the nearest atoms: 6 Sc by 0.07 to 0.22 Å inwards. The Rh ends 0.15 Å off the site, and as nearest neighbours has 6 Sc at 2.59 to 2.67 Å. By the cell's stress and the host's bulk modulus, each atom of Rh would shrink the crystal by 0.3 Å³, or 1% of a mean atom's volume. The Rh itself has next to no moment. The cell has a net moment of 0.34 μB. The heat is that of this magnetic state, though a real metal may screen such moments, and the functional may overstate them.", "On S the Rh would change the volume by +6.5 Å³, and has 6 Sc at 2.46 to 2.60 Å. On Sc2 it would change the volume by −9.0 Å³, and has 2 S at 2.40 Å and 2 Ge at 2.56 Å. On Sc1 it would change the volume by +4.9 Å³, ends 1.29 Å off the site, and has 1 Ge at 2.47 Å, 4 Sc at 2.62 to 2.92 Å and 2 S at 2.63 Å. On Sc3 it would change the volume by −4.8 Å³, ends 0.51 Å off the site, and has 2 Ge at 2.52 Å, 1 Sc at 2.55 Å and 3 S at 2.73 to 2.89 Å.", "No site between the atoms was calculated. Each cell was relaxed again after the Rh had been pushed 0.3 Å off its place, so that no symmetry could hold it. That lowered the cell's energy by 1.19 eV for the lone Rh on Sc1, and the results above are for that form. A lower form may still have been missed. Zero-point motion and the entropy of vibrations are left out."]}, "run_times": {"this_property": ["Choice of a supercell: 2 s on 16 vCPUs (AMD EPYC).", "r²SCAN single point (14 atoms, 640 k-points): 31 s on 4 vCPUs (AMD EPYC 9R45).", "r²SCAN single point, 17 runs: from 13 s (14 atoms, 640 k-points) to 34 min (70 atoms, 128 k-points, spin-polarised) on 16 vCPUs, summing to 1.7 h.", "r²SCAN relaxation in a fixed cell, 20 runs (70 atoms, 16 k-points): from 36 s (5 steps) to 29 min (spin-polarised, 18 steps) on 16 vCPUs, summing to 1.8 h.", "Together these used 56 vCPU-hours.", "Its runs, timed or not, include those on the perfect crystal, but not any shared ones behind its elements' energies and its competing phases."]}}